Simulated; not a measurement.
{"formula": "Ba3Ga4Si2", "space_group": "C2/m", "property": "phonon-limited electrical resistivity", "method": {"name": "Harmonic phonons and their coupling to the electrons by linear response in r²SCAN, without spin–orbit coupling, and then the Boltzmann equation, whose result our own script scales to the converged plasma energy", "program": "dft", "known_error": "In our tests it gave 0.35 to 1.6 times the measured resistivities of 37 compounds, and typically 0.85 times."}, "notes": ["The mesh of phonons stands for a supercell 13 Å wide. The electrons' smearing of 0.4 eV, with which the phonons were calculated, can hide a weak charge-density wave. For the sums over the Fermi surface, the phonons and their coupling were interpolated onto a much denser mesh.", "The resistivity that is given without an axis is the inverse of the conductivity's mean over directions, the mean free path is a mean too, and the plasma energy a root mean square.", "In our tests on 20 superconductors, λ in r²SCAN was typically 1.5 times the value inferred from experiment."], "caution": "Some of these results are doubtful; see the notes after them.", "values": {"resistivity_300K_microohm_cm": 130, "principal_resistivity_300K_microohm_cm": [96, 120, 260], "directions_of_principal_resistivity": ["along b", "at 44° to a", "at 45° to c"], "resistivity_rise_300K_percent_per_K": 0.35, "resistivity_77K_microohm_cm": 27, "resistivity_of_8nm_wire_along_best_of_three_axes_300K_microohm_cm": 120, "current_weighted_mean_free_path_300K_nm": 2.6, "drude_lifetime_300K_fs": 6.1, "electronic_thermal_conductivity_by_wiedemann_franz_300K_W_per_m_K": 5.5, "plasma_energy_eV": 2.4, "principal_plasma_energy_eV": [1.8, 2.5, 2.9], "directions_of_principal_plasma_energy": ["at 44° to c", "at 43° to a", "along b"], "root_mean_square_fermi_speed_1e6_m_per_s": 0.37, "states_of_both_spins_at_fermi_level_per_eV_per_atom": 0.46, "electron_phonon_coupling_lambda": 0.67, "transport_electron_phonon_coupling": 0.71, "phonon_energy_below_which_half_of_the_transport_coupling_lies_meV": 9.2, "phonon_energy_below_which_half_of_the_resistivity_at_77K_lies_meV": 8.9}, "structure": {"cell": {"a": 12.694, "b": 4.308, "c": 9.047, "beta": 91.33}, "sites": [["Ba", "2a", 0, 0, 0], ["Ba", "4i", 0.3305, 0, 0.3343], ["Ga", "4i", 0.0534, 0, 0.3869], ["Ga", "4i", 0.2748, 0, 0.9434], ["Si", "4i", 0.388, 0, 0.7232]], "relaxed_in": "r²SCAN", "starting_structure": "a calculated one from the Alexandria database"}, "ground_state": {"method": "r²SCAN", "program": "dft", "energy_above_hull_meV_per_atom": 1, "magnetic_order": "none"}, "notes_on_the_results": {"notes": ["The density of states is averaged over much less than 0.1 eV, and a mean over that range differs from it.", "In μΩ cm, the resistivity is 1207 times the transport coupling, λ_tr, over the square of the plasma energy in eV, times 0.98 for how fully 300 K excites the phonons, and times 0.95 for the rest: the current favours the states that scatter least, and the bands change within kT of the Fermi level. The rise with temperature and the value at 77 K are by Ziman's formula, which at 77 K lay 10 to 80% above the full Boltzmann equation in our tests.", "The mean free path is so short that a real crystal's resistivity would begin to saturate, below the value given. The wire is a square one along b, the best of three directions at right angles, whose walls scatter every electron diffusely. Wires in other directions may differ: in our two tests on cubic metals, they gave up to 7% more in NiAl, and about twice as much in ReO₃.", "The mean free path isn't scaled to the converged plasma energy, and its convergence with the mesh for the Fermi surface wasn't checked. With an eighth of the points on the mesh for the Fermi surface, the resistivity comes out within 1%, and the wire's differs by under 1%. The full mesh's density of states is within 3% of the converged one. The phonons' own mesh wasn't refined. The phonons were calculated directly at none of the wavevectors that would double the primitive cell, so an instability there could be missed."]}, "run_times": {"this_property": ["r²SCAN single point (9 atoms, 48 k-points): 16 s on 4 vCPUs (Intel Xeon).", "r²SCAN single point (9 atoms, 384 k-points): 8 s on 16 vCPUs (Intel Xeon).", "r²SCAN relaxation (9 atoms, 144 k-points, 2 steps): 9 s on 16 vCPUs (Intel Xeon).", "r²SCAN DFPT electron–phonon coupling with its ground state, Boltzmann resistivity and Eliashberg equations (9 atoms, 243 k-points, 9-point q-mesh, 4,608-point fine k- and q-mesh): 2.4 h on 60 vCPUs (Intel Xeon).", "Together these used 142 vCPU-hours."]}}